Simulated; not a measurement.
{"formula": "BSF", "space_group": "P2_1/m", "property": "spin–orbit splittings at the band edges", "method": {"name": "r²SCAN with spin–orbit coupling", "program": "dft", "known_error": "In our tests on 11 semiconductors with no atom heavier than tellurium, r²SCAN's split-off energies were typically 5% under the measured ones (in Carrier and Wei, arXiv:cond-mat/0403409), while its gaps are usually too narrow, and its spin splittings have had only one test against measurement (Sakano et al., arXiv:1205.3005)."}, "notes": ["The bands, and so the gap, were made self-consistent with spin–orbit coupling, with no atom moved.", "The crystal has an inversion, which with time reversal keeps every level twofold, so no band's spins are split.", "Coordinates of k are in the reciprocal axes of the conventional cell.", "The remaining notes are on the crystal's structure and ground state.", "The gap in r²SCAN+rVV10 is typically 20 to 30% too narrow, by our tests."], "structure": {"cell": {"a": 4.895, "b": 3.068, "c": 5.971, "beta": 94.47}, "sites": [["B", "2e", 0.0291, 0.25, 0.3297], ["S", "2e", 0.2141, 0.25, 0.6422], ["F", "2e", 0.1891, 0.25, 0.1585]], "relaxed_in": "r²SCAN+rVV10", "starting_structure": "a calculated one from the Alexandria database"}, "values": {"r²SCAN_gap_without_the_coupling_eV": 3.29, "r²SCAN_gap_with_the_coupling_eV": 3.29, "valence_top_at": "zone-boundary point k = (0, 0, 0.5)", "conduction_bottom_at": "zone-boundary point k = (0.5, 0, 0)", "valence_spin_splitting_meV": 0, "valence_spin_splitting_coefficient_α_eV_Å": 0, "conduction_spin_splitting_meV": 0, "conduction_spin_splitting_coefficient_α_eV_Å": 0}, "ground_state": {"method": "r²SCAN+rVV10", "program": "dft", "energy_above_hull_meV_per_atom": 73, "magnetic_order": "none"}, "notes_on_the_results": {"notes": ["Without the coupling, neither edge is a threefold level that lies clear of the other bands, so no split-off energy is given.", "The remaining notes are on the crystal's structure and ground state.", "The crystal lies 73 meV per atom above another structure of this formula, one from our own calculations in space group P3m1, whose strongest bonds, judged by their lengths, form layers."]}, "run_times": {"this_property": ["r²SCAN single point, 2 runs (6 atoms): 6 s (96 k-points) and 8 s (420 k-points) on 4 vCPUs (AMD EPYC).", "r²SCAN single point with band energies, 2 runs (6 atoms, 96 k-points): 6 s (bands at 21 k-points) and 7 s (bands at 191 k-points) on 4 vCPUs (AMD EPYC).", "r²SCAN+SOC single point with band energies (6 atoms, 96 k-points, with a search for the band edges over many further k-points): 6 s on 16 vCPUs (AMD EPYC).", "Together these used 3.4 vCPU-minutes."]}}